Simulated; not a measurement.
{"formula": "RbTi2(PO4)3", "space_group": "R-3c", "property": "the elastic constants, and the bulk, shear and Young's moduli, in a hybrid", "method": {"name": "small strains in a hybrid, starting from the crystal as relaxed in PBE0", "program": "dft", "run_in": "PBE0", "as_run": ["The DFT code strained the relaxed crystal in PBE0. Its stresses are corrected for a coarse k-mesh by runs of r²SCAN."], "in_general": "The crystal is strained slightly along each independent direction, in the hybrid that relaxed it and its own magnetic order. Each cell's atoms are relaxed on a coarse k-mesh, and r²SCAN's change of stress on a fine one corrects for that, except in a magnetic or correlated insulator, or where a strain nearly closes r²SCAN's gap. The moduli are Hill's means at 0 K. The DFT code relaxes the crystal and each strained cell's atoms, and gives the stresses. Our own scripts combine them and fit the constants."}, "notes": ["The DFT code strained the relaxed crystal in PBE0. Its stresses are corrected for a coarse k-mesh by runs of r²SCAN."], "structure": {"cell": {"a": 8.337, "c": 23.543}, "sites": [["Rb", "6b", 0, 0, 0], ["Ti", "12c", 0, 0, 0.1511], ["P", "18e", 0.2803, 0, 0.25], ["O", "36f", 0.0307, 0.2003, 0.8984], ["O", "36f", 0.0625, 0.2107, 0.1992]], "relaxed_in": "PBE0", "starting_structure": "a measured one from the Crystallography Open Database"}, "values": {"bulk_modulus_in_GPa": 133, "shear_modulus_in_GPa": 65, "Young's_modulus_in_GPa": 167}, "notes_on_the_results": {"notes": ["Elastic constants in GPa (atoms relaxed under strains of about 1%, x along a and y in the plane of a and b): C₁₁ = 187, C₁₂ = 77.3, C₁₃ = 112, C₃₃ = 247, C₄₄ = 87.9, C₁₄ = −11.0.", "A polycrystal, by Hill's mean: bulk modulus 133 GPa, shear modulus 64.7 GPa, Young's modulus 167 GPa, Poisson's ratio 0.29.", "Held at PBE0's lattice and not its own, and with its atoms relaxed, r²SCAN gives a bulk modulus of 130 GPa and a shear modulus of 62.2 GPa."]}, "run_times": {"this_calculation": ["r²SCAN relaxation in a fixed cell for the elastic constants, 5 runs (36 atoms, 50 k-points): from 18 s (6 steps) to 27 s (7 steps) on 16 vCPUs (AMD EPYC), summing to 1.9 min.", "PBE0 relaxation in a fixed cell for the elastic constants, 4 runs (36 atoms, 2×2×2 k-mesh): from 19 s (3 steps) to 29 s (5 steps) on 16 vCPUs (AMD EPYC), summing to 1.7 min.", "r²SCAN single point for the elastic constants, 4 runs (36 atoms, 2×2×2 k-mesh): 15 s each on 4 vCPUs (AMD EPYC), summing to 60 s.", "r²SCAN single point for the elastic constants, 4 runs (36 atoms, 50 k-points): 5 to 15 s each on 16 vCPUs, summing to 37 s.", "Together these used 71 vCPU-minutes."]}}